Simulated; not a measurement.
{"step": "Al(N(CH3)2)Cl* → Al(N(CH3)2)* + Cl*", "face": "Al₃Ta(110)", "about": "Part of a network of reactions for the thermal atomic layer deposition of Al3Ta on itself. The slab was cut from the crystal at rev-vdW-DF2's lattice (a = 3.846, c = 8.550 Å), and is 8.1 Å thick, with its lowest 57% of atoms held and Al outermost. In rev-vdW-DF2 it had the lowest surface energy of 23 endings of 9 low-index faces that aren't polar, each in its smallest cell, at chemical potentials midway between those of the film's equilibria with its two neighbouring solids. In rev-vdW-DF2's tests of this slab with Cl, CO and an adatom, a finer k-mesh than the energies' moved an energy of adsorption by up to 0.01 eV (0.7%), a wider cell (where the site was the same) by 0.01 eV (0.6%), and more held layers by 0.04 eV (2.3%), where the percentages are of those energies' mean size.", "method": "Plane-wave PAW DFT in our DFT code. rev-vdW-DF2 made the structures and vibrations, from starts that learned potentials proposed, and r²SCAN+rVV10, optB88-vdW and RPBE are single points on those structures. optB88-vdW is close kin to rev-vdW-DF2, so their agreement shows little, and RPBE has no dispersion, so it binds large fragments too weakly. A star marks what is adsorbed. Each fragment is alone in its cell on a clean face, where a film that grows is crowded and rough. Energies are electronic, with no zero-point energy unless they say so. The slab is Al66Ta18, with its lowest 48 atoms held, in a cell of 1.40 nm² by 25 Å, with a dipole correction. Its k-mesh is 2×2 shifted for structures and 3×3 for energies, which are extrapolated from a Gaussian smearing of 0.2 eV. Each energy had a search for lower electronic states. rev-vdW-DF2's also tested for a magnet, and the other methods have spin only where it found one. Wavenumbers are with the slab held still, so by the reduced mass the stretch of a bond to one of its atoms is too low, by up to about half where that atom is much the lighter. Reactants and products are each at their lowest found, and apart, from runs that aren't among those timed here. Atoms count as bonded within 1.22 times the sum of their covalent radii plus 0.1 Å, and hollows of different stacking aren't told apart.", "search": "The learned potential PET-MAD began 18 scans and 40 guesses with the bonds half made, and refined the lowest, which it also tried at 24 other places. Another learned potential climbed from 32 copies of the lowest tops. DFT tried 2 of the lowest paths, and a lower one may exist. Moves between sites and conformers are taken to be faster than the step. One calculator jumped between all these structures, which is the likely cause of any warning on its trajectory's energy.", "known_errors": ["Against 15 barriers of small molecules on Ru, Rh, Ir and NiAl, derived from measurements (three are those of functionals that match molecular beams, one of them RPBE), the mean absolute error was 0.41 eV (46% of the mean size) in rev-vdW-DF2, 0.50 (55%) in r²SCAN+rVV10, 0.35 (39%) in optB88-vdW and 0.16 (18%) in RPBE. On average rev-vdW-DF2 put the 7 from the gas 0.56 eV (77%) too low, the 5 splittings on the surface 0.29 eV (31%) too low and the 3 recombinations 0.28 eV (22%) too high. In rev-vdW-DF2, 29 differences between them of over 0.2 eV (0.87 on average) were 58% off, and 86% had the right sign. So rev-vdW-DF2 missed our pass mark (0.2 eV and 25%, with differences under 50% off and 85% right in sign). RPBE met it. Trends between faces are barely tested. No measured case had a halogen, a precursor or a large ligand, or was on Mo or a silicide.", "In all 26 whole reactions that were checked against tabulated enthalpies (of metal halides, carbonyls and RuO₄), all four methods put the way from the gaseous precursor to the film too far uphill, by a mean 1.6 to 1.9 eV a molecule (47% to 57% of the mean size). Their spread doesn't show this error, and how it's shared among the steps is unknown.", "A random 162 steps were searched again on PET-MAD alone, about three times as hard and from another seed. In rev-vdW-DF2 its top was over 0.1 eV lower (about 14% of a typical barrier) in 24, and that much higher in 11. Only 10 of the lower ones were converged saddles that lead to the products, and those were at most 0.5 eV lower.", "As a test of the program alone, VASP made r²SCAN+rVV10 single points on the same structures for 1099 steps of smaller fragments without spin. Its barriers differed from our DFT code's by a mean 0.004 eV (0.6% of their mean size), and by at most 0.03."], "outcome": "The top is a saddle that was converged on DFT's forces, with a negative curvature along its mode. DFT relaxations from its two sides gave the structures before and after it. Those could stop at 0.05 eV/Å, so either may be a shelf and no true minimum.", "top_above_the_reactants_eV": {"rev-vdW-DF2": 0.7, "r²SCAN+rVV10": 0.85, "optB88-vdW": 0.71, "RPBE": 0.72, "range": "0.15 eV, 20% of their mean size (0.15 eV without RPBE)"}, "reaction_energy_eV": {"rev-vdW-DF2": 0.75, "r²SCAN+rVV10": 0.9, "optB88-vdW": 0.76, "RPBE": 0.74, "range": "0.16 eV, 20% of their mean size (0.15 eV without RPBE)", "signs": "agree"}, "rates": {"about": "By transition-state theory, at kT/h over the highest in free energy of the top and the two sides, with no tunnelling, diffusion or count of equivalent paths. Where two fragments meet, a constant is per site, and is to be multiplied by both coverages. The adsorbate's atoms vibrate harmonically on a rigid slab, with imaginary modes and those under 50 cm⁻¹ raised to that, which understates the entropy of what is loosely bound.", "°C": [200, 300, 400], "forward": {"rev-vdW-DF2_zero_point_change_to_the_top_eV": -0.02, "rev-vdW-DF2_prefactor_over_the_top_at_300_°C_per_s": "1.8e+12", "log10_rate_constant_per_s": {"rev-vdW-DF2": [4.9, 6.3, 7.2], "r²SCAN+rVV10": [3.3, 4.9, 6.0], "optB88-vdW": [4.8, 6.2, 7.1], "RPBE": [4.8, 6.1, 7.0], "range": [1.6, 1.4, 1.2], "range_without_RPBE": [1.6, 1.4, 1.2]}}, "backward": {"rev-vdW-DF2_zero_point_change_to_the_top_eV": -0.01, "rev-vdW-DF2_prefactor_over_the_top_at_300_°C_per_s": "3.2e+12", "log10_rate_constant_per_s": {"rev-vdW-DF2": [13.0, 13.0, 12.9], "r²SCAN+rVV10": [13.0, 13.0, 12.9], "optB88-vdW": [13.0, 13.0, 12.9], "RPBE": [12.7, 12.7, 12.7], "range": [0.3, 0.3, 0.2], "range_without_RPBE": [0.0, 0.0, 0.0]}}}, "in_rev-vdW-DF2": {"apart": {"Al(N(CH3)2)Cl*": "Al to 4 Al and 1 Ta; N to 1 Al", "Al(N(CH3)2)*": "Al to 4 Al and 1 Ta; N to 1 Al", "Cl*": "Cl to 2 Al"}, "along_the_path": {"before": {"eV_against_the_top_on_the_structures_mesh": -0.76, "parting_Al1–Cl11_Å": 2.16, "bonded": "Al to 4 Al and 1 Ta; N to 1 Al"}, "top": {"eV_against_the_top_on_the_structures_mesh": 0.0, "parting_Al1–Cl11_Å": 3.46, "bonded": "Al to 4 Al and 1 Ta; N to 1 Al; Cl to 2 Al"}, "after": {"eV_against_the_top_on_the_structures_mesh": -0.03, "parting_Al1–Cl11_Å": 3.85, "bonded": "Al to 4 Al and 1 Ta; N to 1 Al; Cl to 2 Al"}}, "at_the_top": {"bonds_to_the_slab_Å": {"Al1–Al(s)": [2.5, 2.72, 2.93, 3.03], "Al1–Ta(s)": [2.62], "N6–Al(s)": [2.11], "Cl11–Al(s)": [2.32, 2.8]}, "own_bonds_Å": {"Al1–N6": 1.95, "C2–N6": 1.48, "N6–C7": 1.48}, "bader_charge_e": -1.04, "bader_charges_e": {"Al1": 0.7, "C2": 0.3, "N6": -1.5, "C7": 0.28, "Cl11": -0.86}, "work_function_eV": {"clean": 4.01, "with_it": 3.83}, "d_band_centre_of_the_bonded_atoms_when_clean_eV": 0.47, "largest_move_of_a_slab_atom_Å": 0.46, "wavenumbers_cm-1": "59i 71 78 104 113 179 200 224 231 244 255 274 341 411 521 883 1017 1073 1092 1132 1202 1383 1410 1413 1434 1437 1453 2893 2896 2954 2956 2965 2983", "structure_Å": "Al1 0.00 0.00 1.18; C2 -0.38 -2.32 2.96; H3 -0.51 -1.80 3.92; H4 -0.05 -3.35 3.15; H5 -1.37 -2.37 2.46; N6 0.59 -1.61 2.10; C7 1.87 -1.49 2.83; H8 2.59 -0.89 2.25; H9 2.31 -2.48 3.02; H10 1.72 -0.99 3.81; Cl11 -2.96 1.50 2.17; Ta(s) -0.71 -0.28 -1.32; Al(s) 2.02 -0.20 -1.06; Al(s) 0.72 -2.41 0.16; Al(s) -1.97 1.89 0.12; Al(s) 0.81 2.21 0.32; Al(s) -4.73 1.92 0.04"}}, "notes": ["In rev-vdW-DF2, r²SCAN+rVV10, optB88-vdW the top lies below the reactants or the products, so the barrier is only the rise to the higher of those."], "run_times": ["a search for a fragment's poses with the learned potential PET-MAD (95 atoms): 732 s on 16 vCPUs (AMD EPYC).", "a search for a step's saddles with the learned potential PET-MAD (95 atoms): 1,093 s on 16 vCPUs (AMD EPYC).", "rev-vdW-DF2 search for a saddle and its ends in our DFT code, with the learned potential PET-MAD choosing the steps (95 atoms): 712 s on 16 vCPUs (AMD EPYC).", "rev-vdW-DF2 relaxation of a slab in our DFT code (84 atoms): 35 s on 16 vCPUs (AMD EPYC).", "rev-vdW-DF2 single point on a slab in our DFT code, with a search for lower electronic states, 3 runs (84 to 95 atoms): 18 to 389 s each on 16 vCPUs (AMD EPYC, Intel Xeon).", "r²SCAN+rVV10 single point on a slab in our DFT code, with a search for lower electronic states, 2 runs (84 to 95 atoms): 126 to 192 s each on 16 vCPUs (AMD EPYC, Intel Xeon).", "optB88-vdW single point on a slab in our DFT code, with a search for lower electronic states, 2 runs (84 to 95 atoms): 29 to 49 s each on 16 vCPUs (AMD EPYC).", "RPBE single point on a slab in our DFT code, with a search for lower electronic states, 2 runs (84 to 95 atoms): 28 to 70 s each on 16 vCPUs (AMD EPYC).", "searches for saddles and their ends with a learned potential, and not DFT (95 atoms): 8 s on one shared H100.", "rev-vdW-DF2 force constants of an adsorbate by finite differences in our DFT code, 2 runs (95 atoms): 1,830 to 2,212 s each on 16 vCPUs (Intel Xeon)."]}